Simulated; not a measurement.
{"formula": "Rh2MnGa", "space_group": "P4/mmm", "property": "electric field gradients and quadrupole couplings", "method": {"name": "r²SCAN", "program": "dft", "known_error": "In our tests on 74 crystals, none a known magnet or with a U, 83 quadrupole couplings lay typically 10% from the measured ones, but small ones can be far off, and in four salts with nearly degenerate d orbitals Fe's Mössbauer splittings were mostly 1.6 to 3 times too large."}, "notes": ["The gradients are for atoms at rest. Vzz is the tensor's principal value of largest size. A coupling is the size of eQVzz/h, for the isotope's tabulated quadrupole moment Q (Stone, IAEA, INDC(NDS)-0833, 2021).", "The remaining notes are on the crystal's structure and ground state.", "r²SCAN can give a metal moments that are too large, or that the real one lacks, and can choose the wrong order."], "caution": "Some of these results are doubtful; see the notes after them.", "structure": {"cell": {"a": 4.24, "c": 3.051}, "sites": [["Rh", "2e", 0, 0.5, 0.5], ["Mn", "1a", 0, 0, 0], ["Ga", "1c", 0.5, 0.5, 0]], "relaxed_in": "r²SCAN", "starting_structure": "a calculated one from the Open Quantum Materials Database"}, "values": {"sites": {"Rh": {"Vzz_1e21_V_per_m2": -1.69, "asymmetry": 0.87}, "Mn": {"Vzz_1e21_V_per_m2": 1.02, "asymmetry": 0.95, "isotope": "55Mn", "quadrupole_coupling_size_MHz": 8.12, "highest_NQR_line_MHz": 2.16}, "Ga": {"Vzz_1e21_V_per_m2": 2.64, "asymmetry": 0.23, "Vzz_axis": "along c", "isotope": "69Ga", "quadrupole_coupling_size_MHz": 10.9, "highest_NQR_line_MHz": 5.5}}}, "ground_state": {"method": "r²SCAN", "program": "dft", "energy_above_hull_meV_per_atom": 24, "magnetic_order": "antiferromagnetic", "kind_of_order_is_decided_in_this_method": false}, "notes_on_the_results": {"notes": ["By Löwdin's projections, Ga's p orbital along the axis of Vzz holds 0.71 electrons, and the two across it 0.85 each on average. These counts move charge from anions to cations, so they compare only between sites with like neighbours, and to about 0.03 electron. In our tests an imbalance of under 0.2 electron followed the gradient poorly.", "At Rh and Mn, a coarser mesh of k-points may change the gradient by up to a quarter, or by 0.04 × 10²¹ V/m² where it is small.", "The gradients are those of the magnetic state, whose order, uneven filling of the orbitals or slight distortion can give a site a gradient or an asymmetry that the structure's symmetry forbids. Where it makes a site's atoms differ, the largest is given. Vzz runs from −1.69 to +1.36 at Rh. An NQR line leaves out the hyperfine field of that order, which would split it.", "Where the asymmetry is near 1, Vzz's sign and axis say little.", "The remaining notes are on the crystal's structure and ground state.", "The crystal lies 24 meV per atom above another structure of this formula, one from the Materials Project in space group Fm-3m.", "The magnetic order is undecided, since the lowest states are too close to rank with confidence.", "In its magnetic order, a distortion strains the crystal by up to 0.3% and shifts atoms by up to 0.02 Å, which is averaged out in the structure that is given."]}, "run_times": {"this_property": ["r²SCAN single point with electric field gradients, 2 runs (16 atoms, spin-polarised): 56 s (384 k-points) and 64 s (864 k-points) on 16 vCPUs (AMD EPYC).", "r²SCAN single point (16 atoms, 960 k-points, spin-polarised): 96 s on 16 vCPUs (AMD EPYC).", "Together these used 58 vCPU-minutes."]}}